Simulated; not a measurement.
{"formula": "Cu3Al", "space_group": "Pmmn", "property": "orbital make-up of the electronic states", "method": {"name": "r²SCAN, with Löwdin's projections of the states", "program": "our DFT code", "known_error": "In our tests on 61 crystals, our DFT code and VASP agreed within 0.05 eV on a centre and 1 point on a share nine times in ten, but another choice of orbitals often changes a share by 10 to 60% of itself, and typically moves a centre by 0.1 eV, or by 0.3 for an early metal's d and 0.7 for a metal's p."}, "notes": ["Our DFT code projects the states on free atoms' orbitals, made orthogonal by Löwdin's method, and our own script averages over energy, so counts and shares are approximate.", "A shell's centre is the mean energy of the middle 80% of its filled states, over all its element's atoms, and its marks are the means around their 10% and 90% points. Its count includes its share of the bonds, so a formally empty shell has one too.", "Energies are from the Fermi level, and states are counted down to −12 eV, or −17 for Al 3p. A shell may have gaps between its marks, so its centre is a mean and needn't be a level. Weight in a distant band can pull a mark far out, and the centre too.", "Densities of states are of both spins, and are converged to about 5%, except beside narrow peaks and in dips. Those at the Fermi level are averaged over about 0.1 eV, so beside a steep edge they take in its tail."], "caution": "Some of these results are doubtful; see the notes after them.", "structure": {"origin_choice": 2, "cell": {"a": 4.191, "b": 5.131, "c": 4.48}, "sites": [["Cu", "2a", 0.25, 0.25, 0.1666], ["Cu", "4e", 0.25, 0.0009, 0.6633], ["Al", "2b", 0.25, 0.75, 0.1639]], "relaxed_in": "r²SCAN", "starting_structure": "a calculated one from the Materials Project"}, "values": {"filled_shells": {"Cu 3d": {"electrons_per_atom": 9.7, "centre_eV": -3.52, "lower_mark_eV": -4.9, "upper_mark_eV": -2.3}, "Al 3p": {"electrons_per_atom": 2.8, "centre_eV": -4.01, "lower_mark_eV": -7.6, "upper_mark_eV": -0.7}}, "states_at_the_fermi_level_per_eV_per_atom": 0.32, "mean_states_per_eV_per_atom_in_ranges_from_the_fermi_level": {"−1.5 to 0 eV": 0.32, "−0.3 to 0 eV": 0.31, "0 to 0.3 eV": 0.3, "0 to 1.5 eV": 0.24}, "shares_at_the_fermi_level_percent": {"Al 3p": 35, "Cu 3d": 25, "the rest": 40}, "states_at_the_fermi_level_per_eV_per_atom_of_its_element": {"Cu 3d": 0.1, "Al 3p": 0.44}}, "ground_state": {"method": "r²SCAN", "program": "our DFT code", "energy_above_hull_meV_per_atom": 0, "magnetic_order": "none"}, "notes_on_the_results": {"notes": ["Within 1.5 eV of the Fermi level the density of states, per eV and atom and averaged over about 0.1 eV, is highest (0.38) at the lower end of that range. Within 1.5 eV of the Fermi level it is lowest (0.19) at the upper end of that range.", "The rest of the states lies in shells that aren't named, such as most elements' outer s, or in no orbital, as between the atoms. At the Fermi level it is so large that the named shells are a poor description. Most metals' empty p shells aren't projected on, so their neighbours' counts and shares take in part of that weight."]}, "run_times": {"this_property": ["Our DFT code, r²SCAN single point with density of states (8 atoms, 504 k-points, 3,120-point k-mesh for the density of states): 22 s on 16 vCPUs (Intel Xeon)."]}}